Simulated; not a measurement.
{"formula": "Ba4AuI2Br", "space_group": "P2/m", "property": "orbital make-up of the electronic states", "method": {"name": "r²SCAN+rVV10, with Löwdin's projections of the states", "program": "our DFT code", "known_error": "In our tests on 61 crystals, our DFT code and VASP agreed within 0.05 eV on a centre and 1 point on a share nine times in ten, but another choice of orbitals often changes a share by 10 to 60% of itself, and typically moves a centre by 0.1 eV, or by 0.3 for an early metal's d and 0.7 for a metal's p."}, "notes": ["Our DFT code projects the states on free atoms' orbitals, made orthogonal by Löwdin's method, and our own script averages over energy, so counts and shares are approximate.", "A shell's centre is the mean energy of the middle 80% of its filled states, over all its element's atoms, and its marks are the means around their 10% and 90% points. Its count includes its share of the bonds, so a formally empty shell has one too.", "Energies are from the Fermi level, and states are counted down to −12 eV, or −17 for Ba 5p, I 5p and Br 4p. A shell may have gaps between its marks, so its centre is a mean and needn't be a level. Weight in a distant band can pull a mark far out, and the centre too.", "Densities of states are of both spins, and are converged to about 5%, except beside narrow peaks and in dips. Those at the Fermi level are averaged over about 0.1 eV, so beside a steep edge they take in its tail.", "The rest of the states lies in shells that aren't named, such as most elements' outer s, or in no orbital, as between the atoms. Most metals' empty p shells aren't projected on, so their neighbours' counts and shares take in part of that weight.", "The empty d shell of Ba is projected on for the shares, and not for the counts.", "The d shell of Ba is wide enough to take in part of the neighbours' states, so its weight at the Fermi level can be too high.", "These states are calculated without spin–orbit coupling, which would split Au 5d, Ba 5p, Br 4p and I 5p.", "The remaining notes are on the crystal's structure and ground state.", "Without a U, r²SCAN+rVV10 can turn an insulating oxide or halide with moments into a metal.", "r²SCAN+rVV10 can give a metal moments that are too large, or that the real one lacks, and can choose the wrong order."], "structure": {"cell": {"a": 8.333, "b": 4.682, "c": 8.698, "beta": 107.68}, "sites": [["Ba", "2m", 0.246, 0, 0.7747], ["Ba", "2n", 0.226, 0.5, 0.216], ["Au", "1a", 0, 0, 0], ["I", "1f", 0, 0.5, 0.5], ["I", "1g", 0.5, 0, 0.5], ["Br", "1e", 0.5, 0.5, 0]], "relaxed_in": "r²SCAN+rVV10", "starting_structure": "a calculated one from the Alexandria database"}, "values": {"filled_shells": {"Ba 5p": {"electrons_per_atom": 6.0, "centre_eV": -14.88, "lower_mark_eV": -15.3, "upper_mark_eV": -14.5}, "Au 5d": {"electrons_per_atom": 9.8, "centre_eV": -4.69, "lower_mark_eV": -4.8, "upper_mark_eV": -4.6}, "I 5p": {"electrons_per_atom": 5.7, "centre_eV": -5.4, "lower_mark_eV": -5.9, "upper_mark_eV": -4.9}, "Br 4p": {"electrons_per_atom": 5.8, "centre_eV": -6.24, "lower_mark_eV": -6.4, "upper_mark_eV": -5.8}}, "states_at_the_fermi_level_per_eV_per_atom": 0.53, "mean_states_per_eV_per_atom_in_ranges_from_the_fermi_level": {"−1.5 to 0 eV": 0.33, "−0.3 to 0 eV": 0.45, "0 to 0.3 eV": 0.63, "0 to 1.5 eV": 0.8}, "shares_at_the_fermi_level_percent": {"Ba 5d": 80, "I 5p": 2, "Au 5d": 2, "Br 4p": 1, "the rest": 16}, "states_at_the_fermi_level_per_eV_per_atom_of_its_element": {"Ba 5d": 0.84, "Au 5d": 0.071, "I 5p": 0.041, "Br 4p": 0.03}}, "ground_state": {"method": "r²SCAN+rVV10", "program": "our DFT code", "energy_above_hull_meV_per_atom": 28, "magnetic_order": "antiferromagnetic"}, "notes_on_the_results": {"notes": ["Within 1.5 eV of the Fermi level the density of states, per eV and atom and averaged over about 0.1 eV, is highest (1.08) at −0.55 eV. It stays above half of that from −0.68 to −0.38 eV. Unaveraged, it is under 0.002, as in a gap or a very light band, from about −3.38 to −0.98 eV."]}, "run_times": {"this_property": ["Our DFT code, r²SCAN+rVV10 single point with density of states, 2 runs (16 atoms, 5×5×5 k-mesh, 648-point k-mesh for the density of states, spin-polarised): 4.5 to 5.4 min each on 16 vCPUs (Intel Xeon).", "Of these, the runs added for the analysis of the shells (methods run: r²SCAN+rVV10) used 86 vCPU-minutes.", "Of these, the runs added for the analysis of the Fermi level (methods run: r²SCAN+rVV10) used 72 vCPU-minutes.", "A calculation may also rest on runs that weren't added for it."]}}